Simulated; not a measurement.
{"formula": "Cs2AgYI6", "space_group": "Fm-3m", "property": "spin–orbit splittings at the band edges", "method": {"name": "r²SCAN with spin–orbit coupling", "program": "dft", "known_error": "In our tests on 11 semiconductors with no atom heavier than tellurium, r²SCAN's split-off energies were typically 5% under the measured ones (in Carrier and Wei, arXiv:cond-mat/0403409), while its gaps are usually too narrow, and its spin splittings have had only one test against measurement (Sakano et al., arXiv:1205.3005)."}, "notes": ["The bands, and so the gap, were made self-consistent with spin–orbit coupling, with no atom moved.", "The crystal has an inversion, which with time reversal keeps every level twofold, so no band's spins are split.", "The remaining notes are on the crystal's structure and ground state.", "r²SCAN+rVV10 puts Cu's and Ag's filled d levels too high, so such a compound's gap is typically 1 to 2 eV too narrow, and can close.", "With spin–orbit coupling a gap in r²SCAN+rVV10 is usually too narrow, so it needn't be nearer the real one than the gap without."], "structure": {"cell": {"a": 11.965}, "sites": [["Cs", "8c", 0.25, 0.25, 0.25], ["Ag", "4a", 0, 0, 0], ["Y", "4b", 0.5, 0.5, 0.5], ["I", "24e", 0.2494, 0, 0]], "relaxed_in": "r²SCAN+rVV10", "starting_structure": "a calculated one from the Materials Project"}, "values": {"r²SCAN_gap_without_the_coupling_eV": 3.13, "r²SCAN_gap_with_the_coupling_eV": 2.91, "valence_top_at": "L", "conduction_bottom_at": "X", "valence_spin_splitting_meV": 0, "valence_spin_splitting_coefficient_α_eV_Å": 0, "conduction_spin_splitting_meV": 0, "conduction_spin_splitting_coefficient_α_eV_Å": 0}, "ground_state": {"method": "r²SCAN+rVV10", "program": "dft", "energy_above_hull_meV_per_atom": 17, "magnetic_order": "none"}, "notes_on_the_results": {"notes": ["Without the coupling, neither edge is a threefold level that lies clear of the other bands, so no split-off energy is given."]}, "run_times": {"this_property": ["r²SCAN single point, 2 runs (10 atoms): 7 s (3×3×3 k-mesh) and 10 s (5×5×5 k-mesh) on 4 vCPUs (Intel Xeon).", "r²SCAN single point with band energies, 3 runs (10 atoms, 3×3×3 k-mesh): from 14 s (bands at 22 k-points) to 20 s (bands at 28 k-points) on 4 vCPUs (Intel Xeon), summing to 50 s.", "r²SCAN+SOC single point with band energies (10 atoms, 3×3×3 k-mesh, with a search for the band edges over many further k-points): 12 s on 16 vCPUs (Intel Xeon).", "Together these used 7.7 vCPU-minutes."]}}